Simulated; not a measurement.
{"formula": "Sr8Bi5Se", "space_group": "I-4", "property": "electric field gradients and quadrupole couplings", "method": {"name": "r²SCAN+rVV10", "program": "dft", "known_error": "In our tests on 74 crystals, 83 quadrupole couplings of various elements lay typically 10% from the measured ones, and within 25% four times in five, though small ones can be far off."}, "notes": ["The gradients are for atoms at rest. Vzz is the tensor's principal value of largest size. A coupling is the size of eQVzz/h, for the isotope's tabulated quadrupole moment Q (Stone, IAEA, INDC(NDS)-0833, 2021, and for Bi arXiv:2503.19488). A site's number counts its element's sites in the structure's order. The gradients are calculated with harder PAW data than usual, which can change the gradients at elements other than Bi by about a tenth.", "Spin–orbit coupling is left out, which can move the gradients at and beside Bi. In our tests it moved some heavy elements' by next to nothing, and Bi's in Bi₂Se₃ by over half."], "caution": "Some of these results are doubtful; see the notes after them.", "values": {"sites": {"Sr1": {"Vzz_1e21_V_per_m2": 2.48, "asymmetry": 0.81, "isotope": "87Sr", "quadrupole_coupling_size_MHz": 18.3, "highest_NQR_line_MHz": 2.89}, "Sr2": {"Vzz_1e21_V_per_m2": 3.29, "asymmetry": 0.58, "isotope": "87Sr", "quadrupole_coupling_size_MHz": 24.2, "highest_NQR_line_MHz": 3.93}, "Bi1": {"Vzz_1e21_V_per_m2": 7.97, "asymmetry": 0.0, "Vzz_axis": "along c", "isotope": "209Bi", "quadrupole_coupling_size_MHz": 81.3, "highest_NQR_line_MHz": 13.5}, "Bi2": {"Vzz_1e21_V_per_m2": 16.6, "asymmetry": 0.47, "Vzz_axis": "at 84° to its shortest bond (to Sr)", "isotope": "209Bi", "quadrupole_coupling_size_MHz": 169, "highest_NQR_line_MHz": 27.7}, "Se": {"Vzz_1e21_V_per_m2": 4.18, "asymmetry": 0.0}}}, "structure": {"cell": {"a": 9.967, "c": 10.075}, "sites": [["Sr", "8g", 0.0674, 0.1875, 0.2994], ["Sr", "8g", 0.0755, 0.3232, 0.9442], ["Bi", "2a", 0, 0, 0], ["Bi", "8g", 0.1261, 0.2511, 0.6221], ["Se", "2c", 0, 0.5, 0.25]], "relaxed_in": "r²SCAN+rVV10", "starting_structure": "a calculated one from the Alexandria database"}, "ground_state": {"method": "r²SCAN+rVV10", "program": "dft", "energy_above_hull_meV_per_atom": 24, "magnetic_order": "none"}, "notes_on_the_results": {"notes": ["At Bi1, a coarser mesh of k-points changes the gradient by 14%.", "By Löwdin's projections, Bi1's p orbital along the axis of Vzz holds 1.29 electrons, and the two across it 1.30 each on average; Bi2's p orbital along the axis of Vzz holds 1.28 electrons, and the two across it 1.33 each on average. These counts move charge from anions to cations, so they compare only between sites with like neighbours, and to about 0.03 electron. In our tests an imbalance of under 0.2 electron followed the gradient poorly.", "At Sr1, Sr2 and Se, a coarser mesh of k-points may change the gradient by up to a quarter, or by 0.04 × 10²¹ V/m² where it is small.", "Where the asymmetry is near 1, Vzz's sign and axis say little.", "The remaining notes are on the crystal's structure and ground state.", "The ground state's Fermi level lies about 0.4 eV below a gap of about 1.2 eV, with 1 hole between them for every 14 atoms.", "Spin–orbit coupling takes the ground state's density of states at the Fermi level from 0.51 to 0.33 per eV per atom. So large a change may come from a sharp peak, and is then unreliable."]}, "run_times": {"this_property": ["r²SCAN+rVV10 single point with electric field gradients, 2 runs (14 atoms, 800 eV cutoff): 74 s (192 k-points) and 1.9 min (500 k-points) on 16 vCPUs (AMD EPYC).", "r²SCAN+rVV10 single point (14 atoms, 192 k-points): 34 s on 16 vCPUs (AMD EPYC).", "Together these used 59 vCPU-minutes."]}}